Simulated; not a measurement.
{"formula": "Sr3LaCr2O8", "space_group": "Amm2", "property": "band gap and magnetic moments under pressure", "method": {"name": "r²SCAN+U (U = 1 eV on Cr), from cells of slightly less and more volume with the shape and atoms relaxed, at 0 K", "program": "dft", "known_error": "In our tests of r²SCAN on nine mostly stiff crystals without moments, the gap's dE/d ln V was on average 1.0 eV from the measured one and its dE/dP 7 meV per GPa, though a soft crystal's error per GPa can be many times that, and those tests say nothing of a magnet's slopes."}, "notes": ["The remaining notes are on the crystal's structure and ground state.", "In our tests on oxides, the gap in r²SCAN with a U missed measured ones by 0.5 eV on average, and was about as often too wide as too narrow.", "r²SCAN+U can choose the wrong magnetic order, or give one to a crystal that really has none."], "caution": "Some of these results are doubtful; see the notes after them.", "structure": {"cell": {"a": 5.384, "b": 5.399, "c": 12.587}, "sites": [["Sr", "2a", 0, 0, 0], ["Sr", "2a", 0, 0, 0.2888], ["Sr", "2b", 0.5, 0, 0.4977], ["La", "2b", 0.5, 0, 0.7863], ["Cr", "2a", 0, 0, 0.6409], ["Cr", "2b", 0.5, 0, 0.1414], ["O", "2a", 0, 0, 0.4845], ["O", "2a", 0, 0, 0.8045], ["O", "2b", 0.5, 0, 0.3023], ["O", "2b", 0.5, 0, 0.9755], ["O", "8f", 0.2492, 0.2441, 0.6452]], "relaxed_in": "r²SCAN+U (U = 1 eV on Cr)", "starting_structure": "a guess, made by putting other elements into another crystal's structure, and relaxing or resizing it with learned potentials"}, "values": {"gap_slope_with_pressure_meV_per_GPa": -7.5, "gap_slope_with_log_volume_eV": 1.13, "least_direct_gap_slope_with_log_volume_eV": null, "log_moment_slope_with_log_volume": 0.27, "hydrostatic_bulk_modulus_GPa": 151}, "ground_state": {"method": "r²SCAN+U", "program": "dft", "energy_above_hull_meV_per_atom": 0, "band_gap_eV": 0.33, "magnetic_order": "antiferromagnetic"}, "notes_on_the_results": {"notes": ["With 1% less and more volume (steps of 0.01 in ln V), and the shape and atoms relaxed, in the same magnetic order, the pressure changes by +1.55 and −1.47 GPa, which is a bulk modulus of 151 GPa. Each 1% of volume changes a by 0.31%, b by 0.33% and c by 0.35%.", "The r²SCAN+U gap changes by −11 meV when squeezed and by +11 meV when stretched, so dE/d ln V is 1.13 eV and dE/dP is −7.5 meV per GPa.", "The least direct gap changes by −12 meV when squeezed and by +6 meV when stretched. Those make no single slope. The squeezed side alone gives a dE/d ln V of 1.24 eV and the stretched side 0.64, and neither counts as a result.", "The integral of the spin density's size, which is 0.38 μB per atom, changes by −0.27% when squeezed and by +0.27% when stretched, so d ln m/d ln V is 0.27."]}, "run_times": {"this_property": ["r²SCAN+U relaxation in a fixed cell, 9 runs (28 atoms, 120 k-points, spin-polarised): from 2.6 min (2 steps) to 6.0 min (6 steps) on 16 vCPUs (AMD EPYC), summing to 42 min.", "r²SCAN+U single point with band energies, 3 runs (28 atoms, 120 k-points, bands at 78 k-points, spin-polarised): 71 s to 2.8 min each on 16 vCPUs (AMD EPYC), summing to 6.5 min.", "Together these used 13 vCPU-hours."]}}